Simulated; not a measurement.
{"series": "Core levels after a step on hydroxylated monoclinic HfO₂(-111), with 2.3 terminal OH and 2.3 bridging OH per nm²: Si(nPr)L₃ binds at O–H and loses L as HL", "what_changes": "the ligand L", "about": "These values are gathered from the members' own records, and the series may have further members that aren't given here. A pair of members is compared in the methods that have both. The methods disagree on it if two put it in opposite orders, each by more than any stated margin, and it's otherwise too close to tell if one is within that margin. Signs are counted likewise. A percentage is null where the mean size is within the margin. Agreement between methods doesn't show that they're right.", "quantities": [{"quantity": "Si 2p3/2 binding energy from the clean face's vacuum level, in eV", "methods_and_checks": ["Plane-wave PAW DFT in VASP 6.6.1, as the difference of total energies with and without a core hole, corrected on a surface for the hole's periodic images. Each functional takes the same structure, which r²SCAN+rVV10 in our DFT code relaxed, mostly from a learned potential's proposal. Each element's binding energies are tied to one measured line, so the functionals' agreement on their size shows little, and it's their changes between members that test them. The runs have a frozen core, and on our test molecules r²SCAN's 2p shifts of Al, Si, P and S were on average 6 to 7% larger than all-electron PySCF's, by up to 0.6 eV, and some metals' were off by as large a share or more. A small shift whose initial- and final-state parts nearly cancel can be off by a larger one. A member with unlike atoms of an element gives the sort that its note names. Unless the quantity names an element, that atom can be of another element from one member to the next, as the one that binds comes first. Outside metals each face has its own zero, its vacuum level, so a change of binding energy between faces includes that of their potentials, and spectra wouldn't show it as it stands. Members can differ in their site and coverage, and their own records have the known errors."], "members": [{"member": "Cl", "note": "2p3/2 of Si in C3H7Cl2Si, bonded to C and 2 Cl, and to 2 O of the surface; its sort is unchecked against measurements", "r²SCAN": 106.88, "HSE06": 107.0, "PBEsol": 106.73}, {"member": "OMe", "note": "2p3/2 of Si in C5H13O2Si, bonded to 2 O and C, and to 2 O of the surface; its sort is unchecked against measurements", "r²SCAN": 106.78, "HSE06": 106.85, "PBEsol": 106.61}], "agreement": {"margin": 0.1, "all methods": {"on_each_member's_sign": {"agree": 2, "disagree": 0}, "on_each_pair's_order": {"agree": 0, "disagree": 0, "too_close_to_tell": 1}}, "HSE06 against r²SCAN": {"on_each_member's_sign": {"agree": 2, "disagree": 0}, "on_each_pair's_order": {"agree": 0, "disagree": 0, "too_close_to_tell": 1}, "mean_difference": 0.095, "mean_absolute_difference_as_percent_of_the_mean_size": 0.1, "mean_absolute_difference_in_changes_between_members_as_percent_of_their_mean_size": null}, "PBEsol against r²SCAN": {"on_each_member's_sign": {"agree": 2, "disagree": 0}, "on_each_pair's_order": {"agree": 0, "disagree": 0, "too_close_to_tell": 1}, "mean_difference": -0.16, "mean_absolute_difference_as_percent_of_the_mean_size": 0.1, "mean_absolute_difference_in_changes_between_members_as_percent_of_their_mean_size": null}}}, {"quantity": "C 1s binding energy from the clean face's vacuum level, in eV", "methods_and_checks": ["Plane-wave PAW DFT in VASP 6.6.1, as the difference of total energies with and without a core hole, corrected on a surface for the hole's periodic images. Each functional takes the same structure, which r²SCAN+rVV10 in our DFT code relaxed, mostly from a learned potential's proposal. Each element's binding energies are tied to one measured line, so the functionals' agreement on their size shows little, and it's their changes between members that test them. The runs have a frozen core, and on our test molecules r²SCAN's 2p shifts of Al, Si, P and S were on average 6 to 7% larger than all-electron PySCF's, by up to 0.6 eV, and some metals' were off by as large a share or more. A small shift whose initial- and final-state parts nearly cancel can be off by a larger one. A member with unlike atoms of an element gives the sort that its note names. Unless the quantity names an element, that atom can be of another element from one member to the next, as the one that binds comes first. Outside metals each face has its own zero, its vacuum level, so a change of binding energy between faces includes that of their potentials, and spectra wouldn't show it as it stands. Members can differ in their site and coverage, and their own records have the known errors."], "members": [{"member": "Cl", "note": "1s of C in C3H7Cl2Si, bonded to 2 H, C and Si; its sort is unchecked against measurements", "r²SCAN": 288.47, "HSE06": 288.53, "PBEsol": 288.59}, {"member": "OMe", "note": "1s of C in C5H13O2Si, bonded to 3 H and O; its sort is unchecked against measurements", "r²SCAN": 291.28, "HSE06": 291.33, "PBEsol": 291.19}], "agreement": {"margin": 0.1, "all methods": {"on_each_member's_sign": {"agree": 2, "disagree": 0}, "on_each_pair's_order": {"agree": 1, "disagree": 0}}, "HSE06 against r²SCAN": {"on_each_member's_sign": {"agree": 2, "disagree": 0}, "on_each_pair's_order": {"agree": 1, "disagree": 0}, "mean_difference": 0.055, "mean_absolute_difference_as_percent_of_the_mean_size": 0.0, "mean_absolute_difference_in_changes_between_members_as_percent_of_their_mean_size": 0.4}, "PBEsol against r²SCAN": {"on_each_member's_sign": {"agree": 2, "disagree": 0}, "on_each_pair's_order": {"agree": 1, "disagree": 0}, "mean_difference": 0.015, "mean_absolute_difference_as_percent_of_the_mean_size": 0.0, "mean_absolute_difference_in_changes_between_members_as_percent_of_their_mean_size": 7.5}}}, {"quantity": "shift from the substrate's own line, of a surface atom that the species has changed, in eV", "methods_and_checks": ["Plane-wave PAW DFT in VASP 6.6.1, as the difference of total energies with and without a core hole, corrected on a surface for the hole's periodic images. Each functional takes the same structure, which r²SCAN+rVV10 in our DFT code relaxed, mostly from a learned potential's proposal. Each element's binding energies are tied to one measured line, so the functionals' agreement on their size shows little, and it's their changes between members that test them. The runs have a frozen core, and on our test molecules r²SCAN's 2p shifts of Al, Si, P and S were on average 6 to 7% larger than all-electron PySCF's, by up to 0.6 eV, and some metals' were off by as large a share or more. A small shift whose initial- and final-state parts nearly cancel can be off by a larger one. A member with unlike atoms of an element gives the sort that its note names. Unless the quantity names an element, that atom can be of another element from one member to the next, as the one that binds comes first. Outside metals each face has its own zero, its vacuum level, so a change of binding energy between faces includes that of their potentials, and spectra wouldn't show it as it stands. Members can differ in their site and coverage, and their own records have the known errors."], "members": [{"member": "Cl", "note": "4f7/2 of surface Hf bonded to 6 O, and to Cl of the species; its sort is unchecked against measurements", "r²SCAN": 0.22, "HSE06": 0.24, "PBEsol": 0.2}, {"member": "OMe", "note": "4f7/2 of surface Hf bonded to 6 O, and to O of the species; its sort is unchecked against measurements", "r²SCAN": 0.15, "HSE06": 0.16, "PBEsol": 0.13}], "agreement": {"margin": 0.1, "all methods": {"on_each_member's_sign": {"agree": 2, "disagree": 0}, "on_each_pair's_order": {"agree": 0, "disagree": 0, "too_close_to_tell": 1}}, "HSE06 against r²SCAN": {"on_each_member's_sign": {"agree": 2, "disagree": 0}, "on_each_pair's_order": {"agree": 0, "disagree": 0, "too_close_to_tell": 1}, "mean_difference": 0.015, "mean_absolute_difference_as_percent_of_the_mean_size": 8.1, "mean_absolute_difference_in_changes_between_members_as_percent_of_their_mean_size": null}, "PBEsol against r²SCAN": {"on_each_member's_sign": {"agree": 2, "disagree": 0}, "on_each_pair's_order": {"agree": 0, "disagree": 0, "too_close_to_tell": 1}, "mean_difference": -0.02, "mean_absolute_difference_as_percent_of_the_mean_size": 10.8, "mean_absolute_difference_in_changes_between_members_as_percent_of_their_mean_size": null}}}]}